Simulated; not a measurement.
{"formula": "Zn4BeS5", "space_group": "I-4m2", "property": "point defect", "of": {"defect": "interstitial H"}, "method": {"name": "DD-RSH-CAM supercell at one k-point, with the atoms held where r²SCAN left them after a search in PBEsol, and corrected for its size", "program": "VASP 6.6.1, with our DFT code for the band gap and the permittivities, and pydefect 0.10.1 for the correction", "known_error": "Hydrogen's levels were 0.13 eV from measured ones on average in eight semiconductors, though in wide gaps it came out deep where a shallow state is also seen."}, "notes": ["Charges from +1 to −1 were calculated, in a supercell of 90 atoms whose images lie 11.2 Å apart. There, at one mean-value k-point, away from Γ, VASP relaxed ten defect structures with PBEsol, and then, with r²SCAN, the best at each charge that the defect held. A relaxation stops, often at its first step in the second functional, once it is predicted to gain under 4 meV more in the first or 8 meV in the second, and that gain is counted. One that runs out of steps may have up to 50 meV left. The size correction (after Kumagai and Oba) uses a static permittivity of 8.2 to 8.5 by axis.", "Only its likeliest places were calculated, so a lower one may have been missed. Only the nearest neighbours are listed, so longer bonds may be left out.", "The remaining notes are on the crystal's structure and ground state.", "The gap in r²SCAN is typically 20 to 30% too narrow, by our tests."], "values": {"host_band_gap_eV": 4.46, "stable_charges": [1, -1], "transition_levels": [{"charges": "+1/-1", "above_valence_band_eV": 2.63, "below_conduction_band_eV": 1.83}]}, "structure": {"cell": {"a": 3.726, "c": 26.625}, "sites": [["Zn", "4e", 0, 0, 0.1981], ["Zn", "4e", 0, 0, 0.4057], ["Be", "2a", 0, 0, 0], ["S", "2c", 0, 0.5, 0.25], ["S", "4f", 0, 0.5, 0.042], ["S", "4f", 0, 0.5, 0.6462]], "relaxed_in": "r²SCAN", "starting_structure": "a calculated one, made by putting other elements into a structure from the Materials Project or the Crystallography Open Database and relaxing it with the learned potential PET-OMat"}, "ground_state": {"method": "r²SCAN", "program": "our DFT code", "energy_above_hull_meV_per_atom": 22, "magnetic_order": "none"}, "notes_on_the_results": {"notes": ["VASP then ran DD-RSH-CAM on three of the defect's structures and on the perfect cell, with the atoms held. Those are the states that were stable in r²SCAN or might become so, and the hybrid hasn't tested any other charge. The valence-band top is the perfect cell's highest level, moved by r²SCAN's step from its k-point to the true top, and the gap of 4.5 eV is DD-RSH-CAM's by our DFT code. DD-RSH-CAM's share of exact exchange falls from 100% at short range to 19% at long range, which is the inverse of the crystal's electronic permittivity, and is half way between at 0.4 Å.", "As the Fermi level rises through the gap, the defect's charge goes from +1 to −1. (+1/−1) lies 2.63 eV above the valence-band top and 1.83 eV below the conduction-band bottom. It takes more than one electron at once (negative U), and there the charge 0 lies 0.46 eV higher.", "Counting from the valence-band top, the study from r²SCAN's energies, in HSE06's gap of 3.8 eV, has (+1/−1) at 2.16 eV. That puts (+1/−1) 1.59 eV below HSE06's conduction-band bottom.", "At a charge of +1, it has 1 S at 1.36 Å, and one Zn atom has moved 0.7 Å away from it. At a charge of −1, it has 2 Zn at 1.73 to 1.79 Å."]}, "run_times": {"this_property": ["Our DFT code, r²SCAN DFPT permittivity and Born charges with their ground state (10 atoms, 49 k-points, further k-points of its own for the field's response): 43 s on 4 vCPUs (AMD EPYC).", "Our DFT code, RPA@r²SCAN dielectric matrix at one q-point with its ground state (10 atoms, 9 k-points, 771 empty bands, 150 eV screening cutoff): 24 s on 16 vCPUs (AMD EPYC).", "Our DFT code, DD-RSH-CAM single point (10 atoms, 25 k-points): 17 s on 16 vCPUs (AMD EPYC).", "Our DFT code, DD-RSH-CAM's screened stand-in single point with band energies (10 atoms, 25 k-points, bands at 3 k-points): 89 s on 16 vCPUs (AMD EPYC).", "Our DFT code, r²SCAN single point (10 atoms, 49 k-points): 4 s on 4 vCPUs (Intel Xeon 6975P-C).", "Our DFT code, HSE06 single point with band energies (10 atoms, 25 k-points, bands at 3 k-points): 27 s on 16 vCPUs (AMD EPYC).", "Our DFT code, r²SCAN single point with band energies (10 atoms, 144 k-points, bands at 4 k-points): 11 s on 4 vCPUs (AMD EPYC).", "Our DFT code, r²SCAN DFPT Γ-point phonons, permittivity and Born charges with their ground state (10 atoms, 49 k-points, further k-points of its own for the field's response): 24 s on 16 vCPUs (AMD EPYC).", "pydefect, finite-size charge corrections, 12 runs: 2 to 3 s each on 4 vCPUs, summing to 29 s.", "Its runs, timed or not, include those on the perfect crystal, and the semilocal search for the defect's structures."]}}